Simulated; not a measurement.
{"formula": "Ca2FePt2", "space_group": "Immm", "property": "Bader charges", "method": {"name": "r²SCAN, with Bader's analysis of the density", "program": "our DFT code", "known_error": "In our tests on over 100 crystals, our DFT code's and VASP's mean charges of an element differed by 0.01 e in the median, and by about 0.3 e at most, in perchlorates, where our DFT code's match a calculation with all the electrons."}, "notes": ["A Bader charge is not an oxidation state: in a salt it's usually smaller, and in an alloy it also counts how the atoms share the space.", "Our own script averages the atoms' charges, and gives any maximum of the density on a bond between two like atoms of a non-metal or metalloid to those atoms.", "Electrons between the atoms, as in an electride, count as an atom's unless the density has a maximum there.", "The values leave out spin–orbit coupling.", "The remaining notes are on the crystal's structure and ground state.", "r²SCAN puts the magnetic metals Cr, Fe and Co too low in energy beside many of their compounds, so one that has been made can seem unstable, most of all where that element is among its competing phases.", "r²SCAN can give a metal moments that are too large, or that the real one lacks, and can choose the wrong order."], "values": {"mean_charges_e": {"Ca": 1.37, "Fe": 0.24, "Pt": -1.49}, "mean_basin_volumes_Å3": {"Ca": 13.8, "Fe": 18.3, "Pt": 29.1}}, "structure": {"cell": {"a": 4.182, "b": 5.616, "c": 8.867}, "sites": [["Ca", "4i", 0, 0, 0.2982], ["Fe", "2b", 0, 0.5, 0.5], ["Pt", "4g", 0, 0.2613, 0]], "relaxed_in": "r²SCAN", "starting_structure": "a calculated one from the Alexandria database"}, "ground_state": {"method": "r²SCAN", "program": "our DFT code", "energy_above_hull_meV_per_atom": 49, "magnetic_order": "antiferromagnetic"}, "run_times": {"this_property": ["Our DFT code, r²SCAN single point with Bader charges (10 atoms, 432 k-points, spin-polarised): 27 s on 16 vCPUs (AMD EPYC)."]}}